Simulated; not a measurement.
{"formula": "Mg5Au4Zn4", "space_group": "I4/m", "property": "Mössbauer parameters", "of": {"nucleus": "197Au"}, "method": {"name": "r²SCAN", "program": "dft", "known_error": "Those of linear gold(I) were 11 to 38% too small, and those of square-planar gold(III) up to 1.9 mm/s off, most of all where the measured one is near zero."}, "notes": ["Spin–orbit coupling is left out, which can move the gradients at and beside Au. In our tests it moved some heavy elements' by next to nothing, and Bi's in Bi₂Se₃ by over half.", "The line was fitted to shifts from −1.47 to +2.45 mm/s, so one outside that range may be further off."], "values": {"sites": {"Au": {"isomer_shift_mm_per_s": null, "quadrupole_splitting_mm_per_s": 1.13, "Vzz_1e21_V_per_m2": 10.4, "asymmetry": 0.42, "Vzz_axis": "at right angles to c (towards a neighbouring Mg)"}}}, "structure": {"cell": {"a": 10.853, "c": 3.939}, "sites": [["Mg", "2a", 0, 0, 0], ["Mg", "8h", 0.2936, 0.3679, 0], ["Au", "8h", 0.0595, 0.2399, 0], ["Zn", "8h", 0.1021, 0.5736, 0]], "relaxed_in": "r²SCAN", "starting_structure": "a calculated one from the Alexandria database"}, "ground_state": {"method": "r²SCAN", "program": "dft", "energy_above_hull_meV_per_atom": 31, "magnetic_order": "none"}, "notes_on_the_results": {"notes": ["The parameters are for atoms at rest. Velocities are for the γ ray of 77.3 keV. The splitting has the sign of eQVzz, for the ground level's tabulated quadrupole moment Q of +547 mb (Stone, IAEA, INDC(NDS)-0833, 2021).", "At Au the isomer shift comes out as +5.45 mm/s.", "By Löwdin's projections in the DFT code, Au's d orbitals hold 9.82 electrons, and dxy + dx²−y² − (dxz + dyz)/2 − dz² is −0.01, with z along the axis of Vzz. These counts move charge from anions to cations, so they compare only between sites with like neighbours, and to about 0.03 electron. A positive imbalance makes Vzz more positive, but uneven p orbitals, which aren't counted, often outweigh it.", "The isomer shift is against a source in Pt, from the density at the nucleus by a straight line that is fitted to the measured shifts of 12 sites. It misses those by nearly a fifth of their range, so the shift isn't given as a value."]}, "run_times": {"this_property": ["r²SCAN single point with electric field gradients (13 atoms, 1,029 k-points): 86 s on 4 vCPUs (Intel Xeon).", "r²SCAN single point with electric field gradients on a coarser k-mesh as a check (13 atoms, 375 k-points): 52 s on 4 vCPUs (Intel Xeon).", "r²SCAN single point (13 atoms, 375 k-points): 12 s on 16 vCPUs (AMD EPYC).", "Together these used 12 vCPU-minutes."]}}